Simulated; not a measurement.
{"material": "amorphous Si₅₀Mg₂₇Y₂₃ oxide", "nominal_atomic_percent": {"Mg": 10.33, "O": 61.76, "Si": 19.12, "Y": 8.8}, "how_its_cells_were_made": "The learned potential PET-MAD-S 1.6 cooled 6 melts of about 99 atoms (starting temperature 3800 to 4200 K) at 83 to 93 K/ps, with its pressure corrected to DFT's, to 45% of their starting temperature, and then to 300 K in a few ps. VASP, in r²SCAN+rVV10 without spin, then relaxed each glass's atoms and volume at 0 K. Springs kept the hot anions from pairing. So fast a quench leaves more disorder than a real glass has, and the composition may really crystallise or unmix.", "cells": 6, "density": {"method": "The volume that VASP's r²SCAN+rVV10 gave after the learned potential's quench.", "known_error": "It was 4% from the measured density (root mean square) in 45 oxide glasses and dense films.", "g_per_cm3": 3.39}, "thermal_conductivity": {"method": "Calculated by the harmonic theory of Allen and Feldman, in r²SCAN+rVV10 without spin, by our plane-wave PAW DFT code. That relaxed each cell's atoms again at its volume, to 0.003 eV/Å, and found its force constants by perturbation theory, at 500 eV and Γ. They were interpolated to 4×4×4 wavevectors, with the long-ranged forces of the Born charges. A mode's diffusivity sums its couplings to the others by the heat flux, and we gave that sum's delta function a Gaussian's standard deviation of 1.3 to 1.4 meV, which is four spacings of the lower half of the modes. The modes have Bose–Einstein statistics, and the structure is frozen at every temperature. Anharmonicity, the long free paths of sound waves, any electrons' heat and a film's interfaces are left out.", "known_error": "It usually reads low, and it failed its check on films. For about 55 bulk oxide glasses at room temperature, it gave a median 0.8 of the measured value, and 0.65 to 1.1 for eight in ten. About a quarter of those were measured as diffusivities, which we multiplied by our own heat capacities. For 19 oxide and nitride films the median was 0.8 too, but that range was 0.5 to 1.6, and it predicted the changes between one laboratory's films no better than assuming none. In–Zn and In–Ga–Zn oxides read 0.45 to 0.75, and no oxide of Hf or Zr could be checked. Other temperatures are nearly unchecked, and the cold values can be much lower still, as Si₃N₄'s was at 100 K.", "numerical_tests": "In tests on three to fourteen oxide cells each, other k-points, a higher cutoff or HSE06 moved the value at 300 K by under 2%. Twice the atoms moved Al₂O₃'s by 2%, and SiO₂'s by −1 ± 8%. VASP's force constants, with our own sum, agreed within 3% in two cells.", "at_300_k_w_per_m_k": 0.872, "its_standard_error_over_the_cells": 0.01, "by_cell_at_300_k_w_per_m_k": {"1": 0.88, "2": 0.872, "3": 0.92, "4": 0.866, "5": 0.825, "6": 0.87}, "thermal_diffusivity_at_300_k_mm2_per_s": 0.395, "by_temperature_w_per_m_k": {"100 K": 0.436, "150 K": 0.611, "200 K": 0.73, "250 K": 0.813, "300 K": 0.872, "400 K": 0.951, "500 K": 0.998, "600 K": 1.03}}, "minimum_thermal_conductivity": {"method": "Cahill and Pohl's formula, for comparison, with the speeds of sound from Voigt's averages of VASP's r²SCAN+rVV10 elastic constants. For those a learned potential proposed how the ions follow a strain.", "known_error": "For about 75 oxides and nitrides, the value at 300 K was a median 1.0 times the measured one, and 0.7 to 1.6 for eight in ten. Such cells' Young's moduli average about a fifth under the measured ones, so the speeds are probably a tenth low.", "longitudinal_and_transverse_speeds_km_per_s": [6.31, 3.39], "at_300_k_w_per_m_k": 1.1, "at_high_temperature_w_per_m_k": 1.4}, "thermodynamics": {"method": "Our harmonic sums over the same r²SCAN+rVV10 modes of our DFT code, at constant volume.", "known_error": "They weren't checked against measurements. They leave out anharmonicity, expansion, the glass transition and the configurational entropy.", "heat_capacity_j_per_g_k": {"100 K": 0.239, "150 K": 0.379, "200 K": 0.492, "250 K": 0.581, "300 K": 0.651, "400 K": 0.751, "500 K": 0.814, "600 K": 0.856}, "vibrational_entropy_at_300_k_j_per_k_and_mole_of_atoms": 15.9, "zero_point_energy_mev_per_atom": 87.8}, "vibrations": {"method": "Our sums over the same harmonic r²SCAN+rVV10 modes and Allen–Feldman diffusivities of our DFT code, with the cells pooled. A participation ratio is 1 where all atoms share a mode's energy equally.", "known_error": "They weren't checked against measurements. In four cells of various glasses, VASP's wavenumbers agreed within about 5 cm⁻¹ (root mean square). So small a cell describes the lowest band poorly, and overstates a localised mode's participation ratio.", "columns": ["per cent of the modes", "their mean diffusivity in mm²/s", "per cent of the conductivity at 300 K", "their mean participation ratio at Γ", "per cent of the infrared intensity at Γ, by the Born charges of every cell"], "by_wavenumber_per_cm": {"0 to 100": [5.2, 0.835, 16.4, 0.29, 0.6], "100 to 200": [15.0, 0.54, 29.4, 0.38, 3.6], "200 to 300": [15.7, 0.409, 21.6, 0.44, 7.6], "300 to 400": [13.9, 0.331, 13.9, 0.43, 9.1], "400 to 500": [12.5, 0.277, 9.1, 0.4, 12.1], "500 to 600": [10.3, 0.249, 5.7, 0.37, 9.0], "600 to 700": [4.3, 0.126, 1.0, 0.17, 4.0], "700 to 800": [3.1, 0.064, 0.3, 0.13, 3.5], "800 to 900": [4.4, 0.08, 0.4, 0.11, 11.5], "900 to 1000": [8.1, 0.172, 1.2, 0.18, 22.2], "1000 to 1100": [5.8, 0.222, 0.8, 0.16, 12.8], "1100 to 1200": [1.6, 0.179, 0.1, 0.07, 3.6], "1200 to 1300": [0.1, 0.033, 0.0, 0.02, 0.4]}}, "dielectric_response": {"method": "Perturbation theory in r²SCAN+rVV10 by our DFT code, on a shifted 2×2×2 mesh, with the ions' part from the harmonic modes at Γ. One soft mode can dominate that part in a cell, so these are medians over every cell.", "known_error": "These weren't themselves checked against measurements. In 356 oxide cells both constants were a median 2% above those of a method in VASP, whose static constant erred by about 25% against measured oxides. That one was 1.6 to 1.8 times too high for five of nine films with much La or Zr, and only 0.4 to 0.6 of the four highest measured constants, those of Nb₂O₅, SrTa₂O₆, LaLuO₃ and a bismuth borate.", "electronic_dielectric_constant": 2.83, "static_dielectric_constant": 9.3, "mean_born_charges_e": {"Mg": 2.07, "O": -1.83, "Si": 3.12, "Y": 3.6}}, "run_times": ["r²SCAN+rVV10 relaxation, perturbation theory with a field and Allen–Feldman sums in our DFT code, 6 runs (97 to 102 atoms): 402 to 461 s each on 16 vCPUs (AMD EPYC)."]}